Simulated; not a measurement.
{"formula": "Sr5Al2Sb6", "space_group": "Pnma", "property": "point defect", "of": {"defect": "O on Sb's site", "site": ["Sb", "8d", 0.1731, 0.5557, 0.1703]}, "method": {"name": "HSE06 supercell at one k-point, with the atoms held where r²SCAN+rVV10 left them after a search in PBEsol, and corrected for its size", "program": "VASP 6.6.1, with our DFT code for the band gap and the permittivities, and pydefect 0.10.1 for the correction"}, "notes": ["Only the nearest neighbours are listed, so longer bonds may be left out.", "The remaining notes are on the crystal's structure and ground state.", "Without spin–orbit coupling, a narrow gap in r²SCAN+rVV10 of a compound of Sb, Te, Hg or Tl can be too wide as well as too narrow."], "caution": "Some of these results are doubtful; see the notes after them.", "structure": {"cell": {"a": 12.142, "b": 10.366, "c": 13.404}, "sites": [["Sr", "4c", 0.1618, 0.25, 0.1862], ["Sr", "8d", 0.0804, 0.0257, 0.763], ["Sr", "8d", 0.1688, 0.0212, 0.4648], ["Al", "4c", 0.3114, 0.25, 0.799], ["Al", "4c", 0.4216, 0.25, 0.5665], ["Sb", "4c", 0.1491, 0.25, 0.9359], ["Sb", "4c", 0.3549, 0.25, 0.3779], ["Sb", "4c", 0.4542, 0.25, 0.1213], ["Sb", "4c", 0.5018, 0.25, 0.9095], ["Sb", "8d", 0.1731, 0.5557, 0.1703]], "relaxed_in": "r²SCAN+rVV10", "starting_structure": "a calculated one from the Materials Project"}, "values": {"host_band_gap_eV": 1.29, "stable_charges": null, "transition_levels": [{"charges": "+1/-1", "above_valence_band_eV": null, "below_conduction_band_eV": null}]}, "ground_state": {"method": "r²SCAN+rVV10", "program": "our DFT code", "energy_above_hull_meV_per_atom": 0, "magnetic_order": "none"}, "notes_on_the_results": {"notes": ["Charges from +1 to −3 were calculated, in a supercell of 52 atoms whose images lie 10.4 Å apart. There, at one mean-value k-point, away from Γ, VASP relaxed 22 defect structures with PBEsol, and then, with r²SCAN+rVV10, the best at each charge that the defect held. A relaxation stops, often at its first step in the second functional, once it is predicted to gain under 4 meV more in the first or 8 meV in the second, and that gain is counted. One that runs out of steps may have up to 50 meV left. The size correction (after Kumagai and Oba) uses a static permittivity of 16 to 21 by axis. Of three sites it is on the one that is lowest at a charge of +1, by 0.98 and 1.47 eV in PBEsol. Its other charges were started only there, and on another site its levels may differ. Of the five sites that Sb has, only three were calculated.", "VASP then ran HSE06 on four of the defect's structures and on the perfect cell, with the atoms held. Those are the states that were stable in r²SCAN or might become so, and the hybrid hasn't tested any other charge. The valence-band top is the perfect cell's highest level, moved by r²SCAN's step from its k-point to the true top, and the gap of 1.3 eV is HSE06's by our DFT code. These values leave out spin–orbit coupling, which narrows the ground state's gap by 0.07 eV.", "As the Fermi level rises through the gap, the defect's charge seems to go from +1 to −1. (+1/−1) isn't settled: at a charge of 0, the search for a trapped electron found only one that has at most a quarter of its orbital on any one atom, and whose depth this method can't give. Such a carrier can still be a small polaron that one atom shares with its neighbours. By r²SCAN or r²SCAN+rVV10, with the self-interaction taken out, most that we examined had over two thirds of their orbital on seven atoms. Whatever that state's energy, the charges +1 and −1 cross 0.93 eV above the valence-band top and 0.36 eV below the conduction-band bottom, so the donor level is at least that deep. The charge of −1 may not be stable at all, since the state at a charge of 0 may lie lower.", "Counting from the valence-band top, the study from r²SCAN+rVV10's energies, in the same gap, has (+1/−1) unsettled at 0.80 eV.", "At a charge of +1, it has 2 Al at 1.83 Å and 1 Sr at 2.53 Å, where Sb had 2 Al at 2.66 to 2.70 Å and 2 Sr at 3.18 to 3.22 Å (of which 1 Sr is now 3.99 Å away), and lies 1.1 Å off the site. At a charge of −1, it has 1 Al at 1.80 Å and 1 Sr at 2.61 Å, where Sb had 2 Al at 2.66 to 2.70 Å and 2 Sr at 3.18 to 3.22 Å (of which 1 Sr is now 3.43 Å away and 1 Al is now 3.76 Å away), and lies 1.4 Å off the site, and one Al atom has moved 0.8 Å towards the defect's site.", "Another form of this crystal is 2 meV per atom lower, so this one may be unstable to a distortion that this supercell can't hold."], "on_the_method": {"known_error": "Twenty donors' levels were 0.13 eV from measured ones on average, but the eight deeper than 0.1 eV were 0.3 off and the worst 1.2."}}, "run_times": {"this_property": ["Our DFT code, r²SCAN single point, 2 runs (52 atoms): 15 s (8 k-points) and 30 s (24 k-points) on 16 vCPUs (AMD EPYC).", "Our DFT code, r²SCAN single point with band energies, 4 runs (52 atoms): from 29 s (3×3×3 k-mesh, bands at 4 k-points) to 73 s (8 k-points, bands at 43 k-points) on 16 vCPUs (AMD EPYC), summing to 3.2 min.", "Our DFT code, HSE06 single point with band energies (52 atoms, 4 k-points, bands at 2 k-points): 38 min on 32 vCPUs (AMD EPYC).", "Our DFT code, r²SCAN DFPT Γ-point phonons, permittivity and Born charges with their ground state (52 atoms, 3×3×3 k-mesh, further k-points of its own for the field's response): 17 min on 16 vCPUs (AMD EPYC).", "pydefect, finite-size charge corrections, 34 runs: 2 to 4 s each on 4 vCPUs (AMD EPYC), summing to 92 s.", "Its runs, timed or not, include those on the perfect crystal, and the semilocal search for the defect's structures."]}}